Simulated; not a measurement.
{"material": "amorphous SiO₂/largely crystalline HfO₂ with an oxide layer of 75% Lu and 25% Dy", "family": "dipole layers between amorphous silica and largely crystalline hafnia", "design": {"dopant": "Dy", "codopant": "Lu", "share": 75}, "added_cations_1e14_per_cm2": {"Dy": 1.81, "Lu": 5.44}, "method": "Learned potentials made this structure. NEP89 quenched the two films, and PET-MAD relaxed them, and then, with every mass set to 25 u, melted the middle of the stack at 5000 K, held it at 3200 K for 4.5 ps, cooled it to 1400 K in 9 ps and then to 100 K, and relaxed it. r²SCAN in our DFT code at 500 eV (PAW, Γ point, dipole correction) then relaxed it for up to 12 steps, towards 0.12 eV/Å. Atoms tagged 0 stayed where the potentials put them, and those tagged 2 moved as one body. The undoped stacks' and crystalline oxides' values were calculated beforehand in our DFT code, with the same PAW files. A threshold shift is the vacuum step of a blank, which is the same stack with a layer of HfO₂, less this stack's. The learned potential is poor for open 4f shells, so it melted Y in place of Dy, and only the DFT relaxation tells the two apart. There Dy is trivalent, with its 4f electrons held in the core, so their levels are left out of the gap.", "check_against_measurements": "This method missed its check: for six elements, differences between mean shifts were 0.32 V off, where 0.25 was allowed and predicting no change gives 0.44. That supports a large change's direction, and not its size. The other quantities are unchecked. Measured with Dy alone, in other stacks: about −0.25 V from a 1 nm cap, of which an unknown share reached the interface (Van Elshocht et al., Journal of Vacuum Science and Technology B 27, 209, 2009). No measured shift was compared for Lu.", "limits": "There is no silicon channel, gate metal or fixed charge, and the layer was put at the interface by hand. The potentials have no explicit long-range electrostatics. PET-MAD's energies favour large dipoles more than r²SCAN's do, so it probably exaggerates differences between layers. The slab's free faces can set its gap. The melt's height is fixed by an assumed volume for each oxide, which the added thickness mostly repeats.", "note": "This is one small glass. Its step scatters from glass to glass by 0.6 to 1.2 V, depending on the layer, so only the mean of many is a prediction. A state's shares are as our DFT code divides it among the atoms, and another division would give other shares.", "caution": "Some of these results are doubtful; see the notes after them.", "zero_of_the_shifts": "The blank only adds HfO₂ to HfO₂, which should shift nothing, yet its vacuum step lies 0.26 ± 0.05 V from that of the stack with no layer, for an unknown cause. So the zero of these shifts is unsure by about that much, and those from the blank were mostly more negative than the measured ones.", "threshold_shift_of_all_cells_V": {"mean": -0.384, "standard_error": 0.072, "cells": 127, "mean_from_the_stack_with_no_layer": -0.117}, "r2SCAN": {"vacuum_step_hafnia_less_silica_eV": 0.172, "slab_gap_eV": 3.759, "highest_filled_state_shares": {"O": 0.94, "Si": 0.0, "Hf": 0.06, "Lu": 0.0, "Dy": 0.0}, "lowest_empty_state_shares": {"O": 0.68, "Si": 0.2, "Hf": 0.04, "Lu": 0.02, "Dy": 0.06}, "threshold_shift_V": -1.797, "largest_force_left_eV_per_angstrom": 0.103, "dopants": {"Dy": {"effective_coordination_number": 4.6, "oxygen_bond_angstrom": 2.21, "share_of_its_oxygens_on_Si": 0.8, "share_of_its_oxygens_on_Hf": 0.5}, "Lu": {"effective_coordination_number": 5.38, "oxygen_bond_angstrom": 2.2, "share_of_its_oxygens_on_Si": 0.29, "share_of_its_oxygens_on_Hf": 0.75}}, "Si_O_Si_bridges": 39, "oxygens_on_one_Si": 18, "O_O_bonds": 0}, "structure_from_the_learned_potentials": {"cell_angstrom": [10.5, 10.5, 29.0], "elements": "O Si O O O O O O O O O O O Si Si Si O O Si Si O O O O Si Si O Si Si O Si O Si O O O O Si O Si Si O O O Si O O O O O Si O O O O O O O Si O Si O Si O O Si Si Si Si O O O O Hf O O O Hf O O O Hf O O Hf O O Hf Hf O O Hf O O O O Hf O O O O Hf Hf O Hf O Hf Hf O Hf O O O Hf O O Hf O O Hf O O O Hf Hf O Hf O O O O Hf Hf O O Hf O O O O O Hf O O Lu O Lu O Lu O O O O Lu Dy O O Lu O O O Dy Lu O", "tags": "10011000111011110011001000001110011011000111110101101001111000011100110012112122211122112221111112212122222121121222112122112111221221122111222111111111111111111111", "positions_angstrom": [[9.172, 8.762, 12.684], [8.002, 7.991, 5.94], [7.133, 3.147, 7.311], [7.803, 6.479, 9.387], [7.351, 9.499, 17.14], [8.863, 3.274, 5.403], [6.727, 7.056, 5.553], [1.797, 2.548, 8.39], [1.969, 3.206, 12.118], [0.489, 3.409, 16.935], [0.935, 8.035, 14.034], [3.029, 1.208, 6.476], [10.091, 6.865, 11.191], [4.075, 0.564, 11.556], [1.249, 4.321, 11.259], [1.811, 7.564, 15.326], [7.755, 9.486, 5.278], [6.931, 1.698, 5.054], [3.408, 4.768, 14.825], [6.462, 0.267, 16.629], [6.109, 5.636, 7.686], [7.339, 0.576, 7.414], [0.236, 3.764, 9.986], [2.779, 5.827, 8.291], [5.842, 5.8, 6.099], [6.678, 1.872, 8.181], [9.803, 2.257, 7.859], [6.895, 0.259, 5.856], [4.46, 8.932, 9.41], [2.593, 6.184, 14.924], [7.726, 1.919, 14.12], [10.271, 7.116, 8.071], [10.006, 3.238, 6.54], [0.202, 1.046, 9.898], [5.033, 1.864, 11.326], [5.298, 10.439, 5.858], [4.938, 5.821, 9.969], [6.606, 2.233, 11.289], [10.113, 4.796, 6.986], [2.876, 5.554, 6.692], [8.895, 7.682, 8.729], [7.13, 1.936, 9.74], [6.873, 3.829, 11.48], [4.786, 9.858, 10.686], [9.876, 8.458, 11.263], [0.741, 9.389, 11.291], [8.03, 8.326, 7.524], [10.484, 4.645, 12.255], [1.516, 6.285, 6.107], [4.879, 10.337, 16.351], [1.068, 0.48, 11.141], [4.183, 9.732, 8.023], [7.402, 1.482, 12.524], [0.881, 2.665, 5.891], [4.234, 6.1, 5.968], [9.11, 8.801, 9.851], [4.134, 4.576, 16.285], [3.298, 7.852, 9.826], [3.317, 6.223, 9.761], [3.01, 3.944, 6.498], [10.464, 6.344, 6.647], [6.355, 4.455, 5.284], [4.367, 0.51, 7.061], [2.296, 5.471, 10.766], [0.486, 1.16, 12.476], [6.13, 6.493, 9.046], [2.219, 2.569, 6.81], [7.271, 3.165, 5.698], [0.364, 2.39, 9.074], [5.787, 8.057, 9.029], [9.401, 7.14, 5.641], [5.075, 1.674, 7.964], [6.252, 4.735, 18.19], [9.165, 9.941, 23.518], [5.033, 9.647, 18.946], [0.341, 7.334, 20.339], [5.665, 8.478, 22.125], [9.229, 6.142, 19.84], [2.165, 0.7, 21.938], [2.166, 3.226, 22.126], [7.416, 0.735, 23.894], [6.319, 4.889, 13.392], [6.262, 6.078, 14.934], [6.939, 3.313, 14.334], [7.414, 7.359, 22.415], [3.914, 5.985, 23.886], [2.974, 6.871, 17.769], [0.764, 2.927, 13.804], [2.166, 9.943, 23.52], [3.916, 8.793, 23.946], [9.163, 0.695, 21.935], [5.76, 0.782, 19.791], [5.489, 7.196, 17.522], [7.351, 2.111, 20.208], [1.947, 1.495, 18.062], [7.534, 7.063, 20.409], [7.671, 3.266, 18.431], [3.916, 0.735, 23.89], [2.166, 8.476, 22.127], [7.047, 0.898, 15.224], [5.666, 5.952, 21.933], [2.152, 6.667, 19.661], [3.915, 2.11, 22.419], [9.165, 3.221, 22.13], [5.665, 4.694, 23.515], [7.412, 3.545, 23.945], [3.914, 7.361, 22.416], [10.246, 5.243, 16.556], [7.414, 8.793, 23.941], [3.842, 8.699, 17.547], [3.869, 1.491, 20.167], [0.417, 3.542, 23.945], [0.696, 7.194, 16.468], [5.666, 9.944, 23.518], [9.167, 8.472, 22.127], [0.413, 5.983, 23.895], [9.127, 0.656, 19.768], [3.913, 7.186, 20.267], [9.169, 5.945, 21.934], [2.143, 0.469, 19.722], [2.16, 5.949, 21.936], [3.916, 3.544, 23.944], [8.968, 4.21, 19.554], [7.191, 6.082, 16.599], [0.415, 7.356, 22.42], [3.878, 0.342, 13.128], [4.354, 5.391, 18.024], [9.034, 1.808, 18.103], [0.416, 8.792, 23.946], [7.415, 5.986, 23.886], [0.444, 5.547, 18.573], [2.165, 4.693, 23.518], [7.414, 2.108, 22.42], [10.245, 10.014, 18.615], [2.897, 4.688, 19.239], [0.416, 2.107, 22.419], [5.665, 3.227, 22.124], [8.414, 7.027, 18.108], [0.125, 4.757, 14.674], [0.467, 1.757, 20.265], [5.668, 0.701, 21.938], [9.165, 4.692, 23.518], [0.413, 0.733, 23.89], [7.462, 10.052, 19.948], [9.786, 6.536, 13.548], [9.806, 10.069, 15.739], [6.714, 8.298, 19.003], [7.923, 5.9, 12.656], [0.148, 1.228, 16.79], [6.333, 1.472, 17.816], [4.34, 4.806, 13.508], [2.423, 9.186, 18.9], [2.628, 0.706, 10.818], [9.548, 8.574, 17.067], [3.448, 1.043, 15.039], [2.729, 8.838, 15.815], [9.327, 2.041, 14.342], [0.022, 10.026, 13.837], [8.377, 4.424, 16.816], [8.854, 6.738, 15.579], [1.328, 1.154, 14.913], [8.742, 5.025, 10.925], [1.116, 3.484, 18.916], [2.582, 3.345, 14.724]]}, "structure_after_r2SCAN": {"cell_angstrom": [10.5, 10.5, 29.0], "elements": "O Si O O O O O O O O O O O Si Si Si O O Si Si O O O O Si Si O Si Si O Si O Si O O O O Si O Si Si O O O Si O O O O O Si O O O O O O O Si O Si O Si O O Si Si Si Si O O O O Hf O O O Hf O O O Hf O O Hf O O Hf Hf O O Hf O O O O Hf O O O O Hf Hf O Hf O Hf Hf O Hf O O O Hf O O Hf O O Hf O O O Hf Hf O Hf O O O O Hf Hf O O Hf O O O O O Hf O O Lu O Lu O Lu O O O O Lu Dy O O Lu O O O Dy Lu O", "tags": "10011000111011110011001000001110011011000111110101101001111000011100110012112122211122112221111112212122222121121222112122112111221221122111222111111111111111111111", "positions_angstrom": [[9.496, 8.584, 12.668], [8.002, 7.991, 5.94], [7.133, 3.147, 7.311], [7.805, 6.478, 9.369], [7.634, 9.209, 17.073], [8.863, 3.274, 5.403], [6.727, 7.056, 5.553], [1.797, 2.548, 8.39], [1.97, 3.148, 12.1], [0.863, 3.091, 16.832], [1.271, 7.723, 13.99], [3.029, 1.208, 6.476], [10.15, 6.811, 10.896], [4.18, 0.512, 11.529], [1.284, 4.302, 11.265], [2.115, 7.262, 15.316], [7.755, 9.486, 5.278], [6.931, 1.698, 5.054], [3.708, 4.48, 14.796], [6.757, -0.003, 16.599], [6.109, 5.636, 7.686], [7.339, 0.576, 7.414], [0.257, 3.745, 9.986], [2.779, 5.827, 8.291], [5.842, 5.8, 6.099], [6.678, 1.872, 8.181], [9.803, 2.257, 7.859], [6.895, 0.259, 5.856], [4.492, 8.915, 9.392], [2.878, 5.869, 14.949], [7.96, 1.737, 14.092], [10.271, 7.116, 8.071], [10.006, 3.238, 6.54], [0.261, 1.046, 9.924], [5.15, 1.809, 11.363], [5.298, 10.439, 5.858], [4.966, 5.81, 9.962], [6.728, 2.153, 11.306], [10.113, 4.796, 6.986], [2.876, 5.554, 6.692], [8.895, 7.682, 8.729], [7.173, 1.898, 9.721], [7.03, 3.736, 11.5], [4.897, 9.817, 10.658], [10.005, 8.385, 11.145], [0.888, 9.285, 11.069], [8.03, 8.326, 7.524], [10.532, 4.735, 12.185], [1.516, 6.285, 6.107], [5.167, 10.092, 16.34], [1.208, 0.385, 11.062], [4.183, 9.732, 8.023], [7.546, 1.355, 12.494], [0.881, 2.665, 5.891], [4.234, 6.1, 5.968], [9.084, 8.83, 9.843], [4.448, 4.24, 16.239], [3.335, 7.839, 9.821], [3.349, 6.208, 9.76], [3.01, 3.944, 6.498], [10.464, 6.344, 6.647], [6.355, 4.455, 5.284], [4.367, 0.51, 7.061], [2.367, 5.42, 10.77], [0.743, 0.931, 12.489], [6.146, 6.49, 9.041], [2.219, 2.569, 6.81], [7.271, 3.165, 5.698], [0.369, 2.38, 9.079], [5.799, 8.043, 8.971], [9.401, 7.14, 5.641], [5.075, 1.674, 7.964], [6.572, 4.382, 18.142], [9.571, 9.565, 23.526], [5.372, 9.359, 18.937], [0.731, 6.971, 20.344], [6.07, 8.101, 22.133], [9.599, 5.83, 19.835], [2.57, 0.324, 21.946], [2.571, 2.85, 22.134], [7.821, 0.358, 23.902], [6.586, 4.756, 13.435], [6.518, 5.875, 15.013], [7.217, 3.153, 14.347], [7.82, 6.983, 22.422], [4.319, 5.609, 23.894], [3.303, 6.551, 17.767], [1.006, 2.653, 13.861], [2.571, 9.566, 23.527], [4.322, 8.417, 23.954], [9.569, 0.319, 21.943], [6.162, 0.451, 19.795], [5.808, 6.87, 17.55], [7.765, 1.758, 20.205], [2.32, 1.19, 18.059], [7.912, 6.723, 20.422], [8.038, 2.957, 18.44], [4.321, 0.359, 23.897], [2.571, 8.1, 22.135], [7.287, 0.696, 15.189], [6.071, 5.576, 21.941], [2.535, 6.302, 19.672], [4.32, 1.734, 22.427], [9.57, 2.844, 22.138], [6.071, 4.318, 23.523], [7.818, 3.169, 23.952], [4.319, 6.985, 22.424], [10.6, 4.937, 16.502], [7.82, 8.417, 23.949], [4.175, 8.391, 17.534], [4.289, 1.202, 20.185], [0.822, 3.166, 23.952], [0.979, 6.922, 16.439], [6.072, 9.568, 23.526], [9.572, 8.096, 22.134], [0.818, 5.607, 23.902], [9.498, 0.33, 19.77], [4.3, 6.844, 20.242], [9.574, 5.568, 21.942], [2.592, 0.188, 19.738], [2.565, 5.573, 21.944], [4.321, 3.168, 23.952], [9.301, 3.903, 19.587], [7.512, 5.751, 16.643], [0.82, 6.979, 22.428], [3.964, 0.223, 13.085], [4.674, 5.059, 17.985], [9.471, 1.566, 18.143], [0.821, 8.416, 23.954], [7.82, 5.61, 23.894], [0.758, 5.21, 18.52], [2.57, 4.317, 23.526], [7.819, 1.732, 22.428], [10.517, 9.699, 18.512], [3.214, 4.339, 19.192], [0.821, 1.731, 22.426], [6.07, 2.851, 22.132], [8.706, 6.732, 18.108], [0.432, 4.506, 14.593], [0.87, 1.383, 20.264], [6.073, 0.325, 21.945], [9.571, 4.316, 23.526], [0.818, 0.356, 23.898], [7.841, 9.705, 19.916], [9.969, 6.396, 13.531], [10.135, 9.783, 15.664], [7.011, 7.945, 19.053], [8.076, 5.86, 12.628], [0.508, 0.86, 16.828], [6.711, 1.169, 17.817], [4.62, 4.599, 13.474], [2.781, 8.915, 18.88], [2.759, 0.669, 10.729], [9.764, 8.29, 16.994], [3.764, 0.885, 15.058], [3.061, 8.502, 15.803], [9.562, 1.854, 14.28], [0.457, 9.736, 13.818], [8.753, 4.118, 16.837], [9.139, 6.433, 15.563], [1.636, 0.885, 14.923], [8.823, 5.006, 10.849], [1.402, 3.145, 18.863], [2.914, 3.049, 14.647]]}, "notes_on_the_results": {"known_limit": "Where our DFT code holds a lanthanide's 4f shell in the core, it uses pslibrary's PAW files with an added f projector. That projector was set by agreement with VASP, so a repeat in VASP isn't wholly independent. "}, "run_times": ["melt and quench of 2 cells with the learned potential PET-MAD, 64 runs (164 atoms): 2,667 to 5,602 s each on 4 vCPUs (AMD EPYC, Intel Xeon).", "r²SCAN relaxation in our DFT code, 127 runs (164 atoms): 112 to 2,844 s each on 16 vCPUs (AMD EPYC, Intel Xeon).", "HSE06 single point in our DFT code, 4 runs (164 atoms): 563 to 2,771 s each on 16 vCPUs (AMD EPYC, Intel Xeon)."]}